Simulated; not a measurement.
{"property": "migration barrier of a dopant or an impurity", "host": "Ir", "host_structure": "fcc", "guest": "Pd", "defect": "Pd on a site of Ir, paired with a vacancy of Ir", "definition": "The highest point of the lowest path that was found on which the guest can travel without end in at least one direction, counted from the defect's lowest form (a form is a relaxed local minimum). As for diffusion in equilibrium, the path needn't pass through that form, though a guest that starts there has to get out of it first. Only paths on which the vacancy stays within 3.9 Å of the guest's site count, so the path has any way that the vacancy needs round the guest as well as their exchange. It leaves out the energy to form the vacancy.", "method": "Plane-wave PAW DFT in our DFT code, on the host's r²SCAN lattice, with the supercell fixed and all atoms free. Forms were relaxed from many starts and joined by climbing-image elastic bands, in r²SCAN at 420 eV, in 108 sites with 2×2×2 k-points. In all it took 7 relaxations and 9 bands in r²SCAN. r²SCAN's barrier is from single points on the deciding structures, at 520 eV with 4×4×4 k-points. It has no spin polarisation. There is no zero-point, thermal, spin–orbit or added dispersion term.", "known_errors": "r²SCAN missed 10 measured activation energies of solutes in Cu and Al by 0.23 eV on average (at worst 0.56 too low). No other host was checked. The search can miss a lower form or path. A second one, with other random starts and twice the effort, moved 3 of 97 barriers by over 0.1 eV. VASP, on the same structures, came within 0.02 eV of 18 r²SCAN barriers of closed-shell defects in hosts with a gap, on average, and 0.11 at worst.", "migration_barrier_eV": {"r2SCAN": 2.65}, "r2SCAN_barrier_is_for_travel": "in all three dimensions", "highest_hop_in_which_the_guest_moves": {"top_over_the_lowest_form_eV": {"r2SCAN": 1.65}, "top_over_its_own_lower_end_in_r2SCAN_as_relaxed_eV": 1.91}, "diffusion_by_thermal_vacancies": {"about": "The activation energy is the formation energy, less the binding (positive if they attract), plus the migration barrier, all in r²SCAN.", "r2SCAN_vacancy_formation_eV": 1.58, "r2SCAN_binding_of_the_lowest_pair_eV": 0.08, "r2SCAN_activation_energy_eV": 4.15}, "directions": {"about": "These are r²SCAN's as relaxed, and those by extent count from form A. Directions and planes are in the conventional cell, and stand for their equivalents, which together may span more dimensions than one path does. All but the lowest had a lighter search, and so are upper bounds.", "r2SCAN_barriers_by_extent_of_travel_eV": {"in all three dimensions": 2.81}}, "path": {"about": "Structures and energies here are r²SCAN's as relaxed, before the final single points, and energies count from form A. A letter stands for all of a form's copies by symmetry, and a hop may be taken either way. Up to five of the lowest forms are listed, with those on the path. Other atoms than those named may lie well off their sites.", "forms": {"A": {"r2SCAN_energy_eV": 0.0, "is": "Pd on a site of Ir, with a site of Ir empty 2.7 Å from its own. Nearest to the guest are 11 Ir at 2.69 to 2.82 Å."}, "B": {"r2SCAN_energy_eV": 0.16, "is": "Pd on a site of Ir, with a site of Ir empty 3.8 Å from its own. Nearest to the guest are 12 Ir at 2.73 to 2.75 Å."}}, "hops": [{"hop": 1, "between": ["A", "B"], "largest_moves": "Ir by 2.6 Å", "r2SCAN_energies_along_it_eV": [0.0, 0.54, 2.23, 2.81, 2.52, 1.55, 0.7, 0.16], "is_the_highest": true}, {"hop": 2, "between": ["A", "A"], "largest_moves": "Pd by 2.5 Å", "r2SCAN_energies_along_it_eV": [0.0, 0.5, 1.62, 1.91, 1.56, 0.55, 0.0]}], "a_sequence_of_hops_that_repeats": [1, 1, 2], "at_the_highest_saddle": "Nearest to the guest are 12 Ir at 2.70 to 2.93 Å."}, "r2SCAN_as_relaxed_by_sites_in_the_supercell_eV": {"108": 2.81}, "structures": {"about": "The cells are the host's r²SCAN ones. The atoms are those within 4.5 Å of the guest, in Å from it, as r²SCAN relaxed them. The saddle needn't lie beside the lowest form.", "space_group": "Fm-3m (225)", "conventional_cell_ang": [[3.844, 0.0, 0.0], [0.0, 3.844, 0.0], [0.0, 0.0, 3.844]], "supercell_ang": [[0.0, 0.0, 11.533], [11.533, 0.0, 0.0], [0.0, 11.533, 0.0]], "lowest_form": ["Pd 0.00 0.00 0.00", "Ir -0.04 1.88 1.93", "Ir 1.88 -0.04 1.93", "Ir -0.04 1.88 -1.93", "Ir 1.88 -0.04 -1.93", "Ir -1.97 1.88 0.00", "Ir 1.88 -1.97 0.00", "Ir -1.99 -0.06 1.92", "Ir -0.06 -1.99 1.92", "Ir -1.99 -0.06 -1.92", "Ir -0.06 -1.99 -1.92", "Ir -2.00 -2.00 0.00", "Ir -0.04 3.75 0.00", "Ir 3.75 -0.04 0.00", "Ir -0.06 -0.06 3.83", "Ir -0.06 -0.06 -3.83", "Ir -3.90 -0.06 0.00", "Ir -0.06 -3.90 0.00"], "highest_saddle": ["Pd 0.00 0.00 0.00", "Ir -1.92 1.90 0.00", "Ir 1.88 -0.10 -1.94", "Ir 1.88 -0.10 1.94", "Ir -0.10 1.82 -2.05", "Ir -0.10 1.82 2.05", "Ir 1.86 -2.02 0.00", "Ir -2.00 -0.09 -1.93", "Ir -2.00 -0.09 1.93", "Ir -0.08 -2.03 -1.92", "Ir -0.08 -2.03 1.92", "Ir -2.01 -2.03 0.00", "Ir 0.94 2.78 0.00", "Ir 3.74 -0.08 0.00", "Ir -0.08 -0.12 -3.85", "Ir -0.08 -0.12 3.85", "Ir -3.90 -0.10 0.00", "Ir -0.08 -3.96 0.00"]}, "warnings_in_any_run_including_those_set_aside": {"cutoff_below_recommended": "The cutoff of 420 eV is below the recommended 500 eV."}, "run_times": ["a stretch of the search, which is many r²SCAN relaxations and elastic bands, in our DFT code, 2 runs (107 atoms): 3,947 to 6,399 s each on 16 vCPUs (AMD EPYC).", "r²SCAN single point, at the higher cutoff and on the finer mesh, in our DFT code, 5 runs (107 atoms): 422 to 512 s each on 16 vCPUs (AMD EPYC).", "r²SCAN relaxation and single point of a cell without the pair, in our DFT code, 3 runs (107 to 108 atoms): 458 to 623 s each on 16 vCPUs (AMD EPYC)."]}